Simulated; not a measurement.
{"formula": "SrAgIO6", "space_group": "P312", "property": "relaxed structure and formation energy", "method": {"name": "r²SCAN", "program": "dft", "known_error": "On oxides and halides in our tests, it missed measured formation enthalpies by 0.07 eV per atom and volumes by 1% on average. Its competing phases and elements may have used any of our builds. Put on one zero, their energies agreed within 0.13 meV per atom in nine of ten, but about one magnetic run in fifty ended in another state."}, "notes": ["A learned potential took the relaxation's first steps, and DFT finished it. No distortion of lower symmetry was looked for, except any that an order of spins or orbitals brings, so the crystal may be unstable against one.", "The values with spin–orbit coupling rest on a further run, with no atom moved and the spins started along c. All the others leave it out.", "The hull is built from a list of measured and predicted phases of these elements, in the same method. Most of those were relaxed by a learned potential and then loosely by DFT, which in a few left the potential's cell as it was.", "In our tests the cohesive energies of 22 transition metals missed by 0.4 eV per atom on average, and a compound carries its elements' errors in proportion.", "Our list of phases has no other structure of this formula, so none was compared.", "Its gap is called direct or indirect in the zone of the magnetic cell, which is twice as large as the crystal's primitive cell and folds its bands.", "r²SCAN can choose the wrong magnetic order, or give one to a crystal that really has none."], "caution": "Some of these results are doubtful; see the notes after them.", "values": {"formation_energy_eV_per_atom": -0.964, "energy_above_hull_meV_per_atom": 54, "cohesive_energy_eV_per_atom": 3.52, "band_gap_eV": 0.72, "gap_is_direct": false, "least_direct_gap_eV": 0.77, "density_g_per_cm3": 5.23, "volume_Å3_per_atom": 14.77, "magnetic_order": "antiferromagnetic", "kind_of_order_is_decided_in_this_method": false, "net_moment_μB_per_formula_unit": 0.0, "formation_energy_with_spin_orbit_eV_per_atom": -0.955, "band_gap_with_spin_orbit_eV": 0.69, "dimensions_of_bonding": 3, "is_polar": false, "nearest_neighbours_Å": {"I–O": 1.88, "Ag–O": 2.17, "Sr–O": 2.53}, "neighbours": {"Ag": "6 O at 2.17 Å [AgO₆ octahedron, angles 73 to 97°]", "Sr": "6 O at 2.53 Å [SrO₆ octahedron, angles 87 to 99°]", "I": "6 O at 1.88 Å [IO₆ octahedron, angles 87 to 93°]", "O": "1 I at 1.88 Å, 1 Ag at 2.17 Å (I–O–Ag 100°) and 1 Sr at 2.53 Å"}, "lowest_mixture_of_other_formulas": [{"formula": "Sr5I2O12", "space_group": "Pnma", "share_of_atoms": 0.317, "formation_energy_eV_per_atom": -2.079, "structure_is_by_analogy": true}, {"formula": "Ag5IO6", "space_group": "R-3c", "share_of_atoms": 0.267, "formation_energy_eV_per_atom": -0.265, "structure_is_from": "the Materials Project"}, {"formula": "Sr(IO3)2", "space_group": "P-1", "share_of_atoms": 0.25, "formation_energy_eV_per_atom": -1.135}, {"formula": "O2", "space_group": "C2/m", "share_of_atoms": 0.167, "formation_energy_eV_per_atom": -0.028, "structure_is_from": "the Materials Project"}], "energy_above_that_mixture_meV_per_atom": 54}, "structure": {"cell": {"a": 5.401, "c": 5.261}, "sites": [["Ag", "1a", 0, 0, 0], ["Sr", "1d", "1/3", "2/3", 0.5], ["I", "1e", "2/3", "1/3", 0], ["O", "6l", 0.3738, 0.0572, 0.7934]], "relaxed_in": "r²SCAN", "before_relaxation": {"source": "a calculated one from the Alexandria database", "space_group": "P312", "cell": {"a": 5.491, "c": 5.308}, "sites": [["Ag", "1a", 0, 0, 0], ["Sr", "1d", "1/3", "2/3", 0.5], ["I", "1e", "2/3", "1/3", 0], ["O", "6l", 0.3758, 0.0582, 0.7921]]}}, "notes_on_the_results": {"notes": ["Through its 6 O, Ag shares edges with 3 I, and corners with 6 Sr. Through its 6 O, Sr shares corners with 6 Ag and 6 I. Through its 6 O, I shares edges with 3 Ag, and corners with 6 Sr.", "The formation energy is relative to fcc Ag, fcc Sr (ferromagnetic in r²SCAN, unlike the real metal; the moments lower that metal by about 8 meV per Sr atom), solid I₂ and O₂ molecules.", "The magnetic order is undecided, since the lowest states are too close to rank with confidence.", "The gap depends on the order: in r²SCAN and on the same k-points, another state, with a net moment of 2.0 μB per formula unit, has a gap that is 0.09 eV narrower.", "Without a U, the gap in r²SCAN of a compound with moments on an open d shell can be several times too narrow."]}, "run_times": {"relaxation_and_ground_state": ["The learned potential PET-MAD, first guess at the structure, which DFT may not use (9 atoms): 10 s on 4 vCPUs (Intel Xeon).", "r²SCAN single point, 10 runs: from 10 s (9 atoms, 96 k-points, light settings) to 41 s (9 atoms, 384 k-points, spin-polarised) on 4 vCPUs (Intel Xeon), summing to 3.6 min.", "r²SCAN single point, 3 runs (spin-polarised): from 16 s to 30 s (both of those: 18 atoms, 192 k-points) on 16 vCPUs (Intel Xeon), summing to 65 s.", "r²SCAN relaxation, 2 runs (spin-polarised): 17 s (9 atoms, 150 k-points, 6 steps) and 20 s (18 atoms, 64 k-points, 5 steps) on 16 vCPUs (Intel Xeon).", "r²SCAN single point with band energies, 3 runs (18 atoms, 192 k-points, spin-polarised): from 21 s (bands at 30 k-points) to 44 s (bands at 71 k-points) on 16 vCPUs (Intel Xeon), summing to 96 s.", "r²SCAN single point with band energies (18 atoms, 48 k-points, bands at 13 k-points, spin-polarised): 43 s on 4 vCPUs (Intel Xeon).", "r²SCAN+SOC single point with band energies (18 atoms, 48 k-points, bands at 13 k-points): 27 s on 16 vCPUs (Intel Xeon).", "Together these used 78 vCPU-minutes."]}}